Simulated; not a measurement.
{"formula": "Na5TaS4Cl2", "space_group": "Amm2", "property": "refractive index and optical absorption", "method": {"name": "r²SCAN+rVV10 by independent particles, moved to HSE06's gap, without excitons, local fields, phonons or spin–orbit coupling", "program": "dft", "known_error": "In our tests on 54 crystals with direct gaps over 1.2 eV, it missed the refractive index measured below the gap by 3% on average, while Abbe numbers were about a quarter too high, and absorption near the edge was often only half the measured."}, "notes": ["The onsets share the error of HSE06's gap. We have no test on such crystals, and in our tests on other compounds of early transition metals HSE06 was usually wider than the measured gap, mostly an edge of absorption, by 0.4 to 1.0 eV.", "Coordinates of k are in the reciprocal axes of the conventional cell.", "The remaining notes are on the crystal's structure and ground state.", "The gap in r²SCAN+rVV10 is typically 20 to 30% too narrow, by our tests."], "structure": {"cell": {"a": 8.003, "b": 11.079, "c": 6.726}, "sites": [["Na", "2a", 0, 0, 0], ["Na", "8f", 0.2516, 0.1955, 0.4847], ["Ta", "2b", 0.5, 0, 0.9628], ["S", "4c", 0.2715, 0, 0.7613], ["S", "4e", 0.5, 0.1638, 0.1683], ["Cl", "4d", 0, 0.1954, 0.219]], "relaxed_in": "r²SCAN+rVV10", "starting_structure": "a calculated one from the Alexandria database"}, "values": {"refractive_index_at_long_wavelengths": 1.9, "electronic_permittivity": 3.61, "refractive_index_at_589_nm": 1.98, "refractive_index_at_589_nm_by_polarisation": {"along a": 1.95, "along b": 1.99, "along c": 2.0}, "birefringence_at_long_wavelengths": 0.042, "birefringence_at_589_nm": 0.052, "abbe_number": 15, "onset_of_direct_absorption_at_1_per_μm_eV": 3.67, "onset_above_band_gap_eV": 0.03, "onset_of_direct_absorption_at_10_per_μm_eV": 4.07, "direct_absorption_at_589_nm_per_μm": 0, "efficiency_of_an_ideal_solar_cell_0.5_μm_thick_by_direct_absorption_percent": 0.6}, "ground_state": {"method": "r²SCAN+rVV10", "program": "dft", "energy_above_hull_meV_per_atom": 41, "magnetic_order": "none"}, "notes_on_the_results": {"notes": ["Every transition is moved up by 0.65 eV, which makes the least direct gap 3.67 eV, as in HSE06. The band gap in HSE06 is 3.64 eV, and without phonons nothing is absorbed between the two.", "The transition across r²SCAN+rVV10's least direct gap, at the zone-boundary point k = (0, 1, 0), is allowed: its Kane energy 2|p|²/m is 1.19 eV, as a mean over polarisations (0.00 along a, 3.6 along b and 0.00 along c).", "Some polarisation reaches 1 per μm at 3.67 eV, and at 4.00 eV all of them do, a spread of 0.33 eV. By axis, it is first reached at 3.77 eV along a, 3.67 eV along b and 4.00 eV along c.", "Up to 11 eV, the mean ε₂, smoothed by 0.1 eV, has 6 peaks, of which the lowest in energy and the most prominent are 3.7 at 4.5 eV, 4.6 at 5.3 eV, 4.0 at 7.7 eV and 3.7 at 9.7 eV."]}, "run_times": {"this_property": ["HSE06 single point with band energies (12 atoms, 36 k-points, bands at 3 k-points): 15 s on 16 vCPUs (Intel Xeon).", "r²SCAN+rVV10 single point with independent-particle optics (12 atoms, 60 k-points, 30-point k-mesh for the optics, 108 bands, k·p interpolation between the k-points): 89 s on 4 vCPUs (AMD EPYC).", "r²SCAN+rVV10 single point with independent-particle optics (12 atoms, 60 k-points, 1 k-point for the optics, 30 empty bands): 38 s on 4 vCPUs (AMD EPYC).", "Together these used 12 vCPU-minutes."]}}